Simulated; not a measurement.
{"formula": "AgTaS3", "space_group": "Cmcm", "property": "point defect", "of": {"defect": "N on S's site", "site": ["S", "8f", 0, 0.3266, 0.5707]}, "method": {"name": "r²SCAN supercell at one k-point, searched from several starting structures in PBEsol, corrected for its size, and set against HSE06's band edges", "program": "VASP 6.6.1, with our DFT code for the band edges and the permittivity, and pydefect 0.10.1 for the correction", "known_error": "Twenty-four acceptors' levels were 0.26 eV from measured ones on average, and mostly too deep; formation energies were 0.5 eV off for Schottky and Frenkel pairs, nearly all in halides, and a like calculation of neutral oxygen vacancies was 0.8 eV off; those tests had no host whose gap r²SCAN closes."}, "notes": ["N₂ is taken as no richer than at 1000 K and 1 bar, and all else is at 0 K.", "The values leave out spin–orbit coupling.", "The remaining notes are on the crystal's structure and ground state.", "A real form can lie above another if it is made at high pressure or temperature. DFT can also misrank two forms, as r²SCAN puts rutile above anatase, and hcp Co above bcc.", "r²SCAN puts Cu's and Ag's filled d levels too high, so such a compound's gap is typically 0.6 to 1.1 eV too narrow, and can close."], "caution": "Some of these results are doubtful; see the notes after them.", "values": {"host_band_gap_eV": 0.39, "stable_charges": [1, 0], "transition_levels": [{"charges": "+1/0", "above_valence_band_eV": 0.36, "below_conduction_band_eV": 0.03, "kind": "shallow donor"}], "formation_energy_with_fermi_level_at_valence_band_top_eV": {"+1": 2.1, "0": 2.47, "-1": 3.23}, "formation_energy_with_fermi_level_in_mid_gap_eV": 2.3, "growth_for_these_energies": {"favours_the_defect": "most", "chemical_potentials_from_elements_at_0_K_eV": {"N": -1.03, "S": -0.18}, "in_equilibrium_with": ["N₂ gas at 1000 K and 1 bar", "solid TaS₃", "solid AgTa₄S₈ (structure by analogy)", "solid Ag₃TaS₄ (structure by analogy)"]}}, "structure": {"cell": {"a": 3.387, "b": 14.139, "c": 7.781}, "sites": [["Ag", "4a", 0, 0, 0], ["Ta", "4c", 0, 0.2627, 0.25], ["S", "4c", 0, 0.8962, 0.25], ["S", "8f", 0, 0.3266, 0.5707]], "relaxed_in": "r²SCAN", "starting_structure": "a measured one from the Crystallography Open Database"}, "ground_state": {"method": "r²SCAN", "program": "our DFT code", "energy_above_hull_meV_per_atom": 11, "magnetic_order": "none"}, "notes_on_the_results": {"notes": ["Charges from +1 to −1 were calculated, in a supercell of 50 atoms whose images lie 10.3 Å apart. There, at one mean-value k-point, away from Γ, VASP relaxed ten defect structures with PBEsol, and then, with r²SCAN, the best at each charge that the defect held. A relaxation stops, often at its first step in the second functional, once it is predicted to gain under 4 meV more in the first or 8 meV in the second, and that gain is counted. One that runs out of steps may have up to 50 meV left. The size correction (after Kumagai and Oba) uses a static permittivity of 12 to 20 by axis, from our DFT code's perturbation theory with r²SCAN. That functional gives this crystal next to no gap, so the permittivity is a rough one, from a coarse k-mesh that avoids the points of high symmetry, and with the response to a field in HSE06. Of two sites it is on the one that is lowest at a charge of −1, by 0.03 eV in PBEsol. Its other charges were started only there, and on another site its levels may differ.", "Aligned by the mean electrostatic potential, HSE06's valence-band top lies 0.32 eV below r²SCAN's, and its conduction-band bottom 0.07 eV above r²SCAN's, whose gap is 0.00 eV with the supercell's settings. Since its bands meet or nearly do, r²SCAN's edges needn't be the same states as HSE06's, so whatever rests on them is rough. Unless it is said below, a deep level stays put while those edges move, so its depth changes by that edge's shift.", "The level (+1/0) is shallow: no deeper state of its electron was found by a search that began in PBEsol, and a hydrogen-like model with a calculated band mass of 0.47 free-electron masses binds it by roughly 0.027 eV. No negative state was found to be stable in the gap (though the crossing (+1/−1) lies only 0.17 eV inside the conduction band).", "At a charge of +1, it has 3 S at 1.76 to 3.01 Å and 2 Ta at 2.06 Å, where S had 3 Ta at 2.53 to 2.65 Å, 3 S at 2.79 to 2.96 Å and 2 Ag at 3.03 Å (of which 2 Ag are now 3.54 Å away and 1 Ta is now 3.35 Å away), and lies 0.8 Å off the site.", "At a charge of −1 it or the atoms near it can rearrange, but the best such structure that was found misses being stable by 0.37 eV where it comes nearest: it has 3 Ta at 2.04 to 2.55 Å and 3 S at 2.70 to 2.80 Å, where S had 3 Ta at 2.53 to 2.65 Å, 3 S at 2.79 to 2.96 Å and 2 Ag at 3.03 Å (of which 2 Ag are now 3.46 to 3.51 Å away), and lies 0.5 Å off the site.", "With so narrow a gap in r²SCAN the bands are far from parabolic, so the band mass is rough, and so is a shallow level's depth. Only the nearest neighbours are listed, so longer bonds may be left out.", "The remaining notes are on the crystal's structure and ground state.", "The crystal lies 11 meV per atom above another structure of this formula, one from our own calculations in space group P-1."]}, "run_times": {"this_property": ["Our DFT code, r²SCAN single point (10 atoms, 60 k-points): 10 s on 4 vCPUs (Intel Xeon).", "Our DFT code, HSE06 single point with band energies, 2 runs (10 atoms, 80 k-points): 31 s (bands at 1 k-point) and 58 s (bands at 6 k-points) on 16 vCPUs (AMD EPYC).", "Our DFT code, HSE06 single point (10 atoms, 80 k-points): 23 s on 16 vCPUs (AMD EPYC).", "Our DFT code, r²SCAN single point with band energies (10 atoms, 108 k-points, bands at 4 k-points): 14 s on 4 vCPUs (Intel Xeon).", "Our DFT code, r²SCAN DFPT permittivity and Born charges with their ground state, stopped by an error (10 atoms, 60 k-points): 3.4 min on 16 vCPUs (Intel Xeon).", "Our DFT code, HSE06 DFPT permittivity and Born charges with their ground state (10 atoms, 60 k-points): 7.6 min on 32 vCPUs (AMD EPYC).", "Our DFT code, r²SCAN DFPT Γ-point phonons with their ground state (10 atoms, 60 k-points): 8.9 min on 16 vCPUs (Intel Xeon).", "pydefect, finite-size charge corrections, 9 runs: 2 to 3 s each on 4 vCPUs, summing to 19 s.", "Its runs, timed or not, include those on the perfect crystal, and any on an element, but not those behind its hull of competing phases."]}}